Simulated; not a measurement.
{"formula": "Co2Ir3", "space_group": "R-3m", "property": "magnetic ground state among collinear orders", "method": {"name": "r²SCAN", "program": "dft", "known_error": "On metals of V to Ni other than oxides and halides in our tests, it told rightly whether a magnet has a net moment or is an antiferromagnet in 82 of 96, made strong magnets' net moments 14% too large on average, and gave moments to 13 of 22 that have no magnetic order. Its competing phases and elements may have used one too. Put on one zero, their energies agreed within 0.13 meV per atom in nine of ten, but about one magnetic run in fifty ended in another state."}, "notes": ["The moments are spins alone, and a site's is that within a sphere whose radius is about 0.4 of its atom's shortest bond.", "A label such as Ir2 counts that element's sites, in the structure's order.", "The values with spin–orbit coupling rest on a further run, with no atom moved and the spins started along c. All the others leave it out.", "r²SCAN puts the magnetic metals Cr, Fe and Co too low in energy beside many of their compounds, so one that has been made can seem unstable, most of all where that element is among its competing phases.", "r²SCAN can give a metal moments that are too large, or that the real one lacks, and can choose the wrong order."], "caution": "Some of these results are doubtful; see the notes after them.", "values": {"magnetic_order": "antiferromagnetic", "kind_of_order_is_decided_in_this_method": true, "net_moment_μB_per_formula_unit": 0.0, "site_moments_μB": {"Co": [2.01, -2.01], "Ir2": [0.26, -0.26]}, "with_spin_orbit": {"sizes_of_spin_moments_μB": {"Co": 1.98, "Ir": {"from": 0.0, "to": 0.22}}}, "without_it_on_the_same_k_points": {"sizes_of_spin_moments_μB": {"Co": 1.99, "Ir": {"from": 0.0, "to": 0.23}}}, "list_of_orders": [{"order": "the ground state's order (spins opposed in none of the Co–Co pairs at 2.67 Å, all at 4.48 Å and all at 6.43 Å)", "energy_meV_per_magnetic_atom": -29}, {"order": "spins opposed in none of the Co–Co pairs at 2.67 Å, none at 4.48 Å and all at 6.43 Å", "energy_meV_per_magnetic_atom": -28}, {"order": "spins opposed in none of the Co–Co pairs at 2.67 Å, all at 4.48 Å and none at 6.43 Å", "energy_meV_per_magnetic_atom": -6.7}, {"order": "parallel spins", "energy_meV_per_magnetic_atom": 0}]}, "structure": {"cell": {"a": 2.668, "c": 31.848}, "sites": [["Co", "6c", 0, 0, 0.3991], ["Ir", "3a", 0, 0, 0], ["Ir", "6c", 0, 0, 0.2027]], "relaxed_in": "r²SCAN", "starting_structure": "a calculated one from the Alexandria database"}, "ground_state": {"method": "r²SCAN", "program": "dft", "energy_above_hull_meV_per_atom": 39}, "notes_on_the_results": {"notes": ["By their coarse meshes of k-points, the list's energies can be several meV off.", "Spins are parallel out to 2.67 Å, and opposed in all of the Co–Co pairs at 4.46 Å and in none at 4.62 Å. The spins form alternating (001) layers, 4.2 to 6.4 Å apart.", "This is the lowest state found from 12 collinear starts. The list's distances and energies, per Co, are from rougher runs with fewer k-points, on the structure relaxed from parallel spins. With the two compared states relaxed and with the full k-points, this state lies 32 meV per Co below parallel spins. The list leaves out further states, from +92 up."]}}